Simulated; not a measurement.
{"formula": "Sc2Co", "space_group": "I4/mcm", "property": "relaxed structure and ground state", "method": {"name": "BLYP", "program": "dft", "in_general": "The crystal is relaxed with density functional theory in a plane-wave PAW code, using BLYP, a GGA functional, with spin. DFT starts from a learned potential's guess (PET-MAD or PET-OMat) where that lies near the starting structure, and from the starting structure too where the guess goes far. A few collinear magnetic orders are tried wherever a moment survives, and the relaxation keeps the starting symmetry unless such an order lowers it. All this is at 0 K, for perfectly ordered crystals, without zero-point energy, spin–orbit coupling, a Hubbard U or long-range dispersion forces."}, "structure": {"cell": {"a": 6.321, "c": 5.744}, "sites": [["Sc", "8h", 0.1807, 0.6807, 0], ["Co", "4a", 0, 0, 0.25]], "relaxed_in": "BLYP", "starting_structure": "a measured one from the Crystallography Open Database", "before_relaxation": {"space_group": "I4/mcm", "cell": {"a": 6.377, "c": 5.618}, "sites": [["Sc", "8h", 0.1744, 0.6744, 0], ["Co", "4a", 0, 0, 0.25]]}}, "values": {"volume_Å3_per_atom": 19.12, "density_g_per_cm3": 4.31, "formation_energy_eV_per_atom": -0.339, "band_gap_eV": 0.0, "magnetic_order": "none"}, "measured": ["Measured at an unlisted temperature: a = 6.377 Å and c = 5.618 Å (Havinga et al., Journal of the Less-Common Metals 27, 169, 1972; COD 1524513). The relaxed volume is 0.5% larger. In the measured cell, the relaxed fractional coordinates put every atom within 0.06 Å of its measured place."], "notes_on_the_results": {"notes": ["Relaxed Sc₂Co: space group I4/mcm, 6 atoms in the primitive cell, 19.12 Å³ per atom, 4.31 g/cm³", "Neighbours: Sc has 4 Co at 2.73 Å and 11 Sc at 3.13 to 3.67 Å. Co has 8 Sc at 2.73 Å and 2 Co at 2.87 Å.", "Formation energy: −0.339 eV per atom, from hcp Sc (space group P6_3/mmc) and ferromagnetic hcp Co (space group P6_3/mmc).", "Magnetism: no moments. No lower state came from starting with parallel or opposed spins.", "Band gap (BLYP): none, so it is a metal. The density of states at the Fermi level, averaged over about 0.1 eV, is 1.45 per eV per atom."]}, "run_times": {"this_calculation": ["BLYP single point, 15 runs: from 6 s (6 atoms, 256 k-points, light settings) to 32 s (12 atoms, 128 k-points, spin-polarised, light settings) on 4 vCPUs, summing to 3.8 min.", "BLYP single point (12 atoms, 128 k-points, spin-polarised, light settings): 12 s on 16 vCPUs (AMD EPYC).", "BLYP relaxation (6 atoms, 7×7×7 k-mesh, 5 steps): 10 s on 4 vCPUs (AMD EPYC).", "BLYP single point with band energies (6 atoms, 8×8×8 k-mesh, bands at 197 k-points): 18 s on 4 vCPUs (Intel Xeon).", "Together these used 20 vCPU-minutes."]}}